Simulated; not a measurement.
{"formula": "Rb2U2PuS6", "space_group": "C2/m", "property": "band gap", "method": {"name": "HSE06, without phonons or spin–orbit coupling", "program": "dft", "known_error": "We have no test on such magnets, and in our tests on four magnetic dioxides of actinides HSE06 missed the measured gap by 0.3 eV on average."}, "notes": ["The least direct gap is taken within one spin.", "HSE06 with spin–orbit coupling isn't set up here for magnets.", "Spin–orbit coupling, which is left out, splits a partly filled f shell, and may change this gap markedly.", "Coordinates of k are in the reciprocal axes of the conventional cell.", "The remaining notes are on the crystal's structure and ground state.", "A partly filled 5f shell has several states in r²SCAN, and a calculation can end in one that is up to 0.1 eV per atom above the lowest, with another gap and another ranking of the magnetic orders.", "The ground state's moments on uranium and plutonium are the spins alone, without the orbital moments that spin–orbit coupling brings. The real moments on uranium and plutonium, and their order, may be quite different, or they may vanish.", "r²SCAN puts the filled 5f levels of uranium and plutonium too high and the empty ones too low, which can close a gap, and then makes its magnetic order unreliable.", "The ground state's two gaps alone don't show whether spin–orbit coupling has inverted the bands.", "r²SCAN+rVV10 can give a metal moments that are too large, or that the real one lacks, and can choose the wrong order."], "caution": "Some of these results are doubtful; see the notes after them.", "values": {"band_gap_eV": 0.44, "gap_type": "indirect", "valence_top_at": "zone-boundary point k = (0, 1, 0.5)", "conduction_bottom_at": "zone-boundary point k = (0.5, 0.5, 0)", "least_direct_gap_eV": 0.58, "least_direct_gap_at": "zone-boundary point k = (0.5, 0.5, 0)", "band_gap_with_spin_orbit_eV": null}, "structure": {"cell": {"a": 7.14, "b": 12.252, "c": 8.047, "beta": 106.92}, "sites": [["Rb", "4g", 0, 0.166, 0], ["U", "4h", 0, 0.3344, 0.5], ["Pu", "2c", 0, 0, 0.5], ["S", "4i", 0.2748, 0, 0.3108], ["S", "8j", 0.2282, 0.1706, 0.6894]], "relaxed_in": "r²SCAN+rVV10", "starting_structure": "a calculated one from the Alexandria database"}, "ground_state": {"method": "r²SCAN+rVV10", "program": "dft", "energy_above_hull_meV_per_atom": 10, "band_gap_eV": 0.0, "band_gap_with_spin_orbit_eV": 0.06, "magnetic_order": "ferromagnetic", "kind_of_order_is_decided_in_this_method": false}, "notes_on_the_results": {"notes": ["Both edges belong to the majority spin.", "HSE06's state is the lower of two that were found with the d or f orbitals filled differently, by 2 meV per atom.", "The remaining notes are on the crystal's structure and ground state.", "The magnetic order is undecided, since the lowest states are too close to rank with confidence.", "The magnetic order is in doubt, since the runs that ranked the orders may have filled the orbitals differently."]}, "run_times": {"this_property": ["HSE06 single point with band energies (11 atoms, 48 k-points, bands at 7 k-points, spin-polarised): 21 min on 16 vCPUs (AMD EPYC).", "HSE06 single point with band energies, 2 runs (11 atoms, 48 k-points, spin-polarised): 24 min (bands at 7 k-points) and 25 min (bands at 8 k-points) on 32 vCPUs (Intel Xeon).", "PBEsol+U single point, 2 runs (11 atoms, 8 k-points, spin-polarised): 25 s to 3.2 min each on 4 vCPUs (Intel Xeon).", "PBEsol+U search for the lowest filling of the orbitals (11 atoms, 8 k-points, spin-polarised, light settings): 4.8 min on 4 vCPUs (Intel Xeon).", "Together these used 32 vCPU-hours."]}}